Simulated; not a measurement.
{"formula": "U2PuN3", "space_group": "Immm", "property": "relaxed structure and formation energy", "method": {"name": "r²SCAN", "program": "dft", "known_error": "On compounds of Pa to Cm in our tests, with or without rVV10, it missed over 50 measured formation enthalpies by 0.07 to 0.08 eV per atom and 147 volumes by 2.2% on average."}, "notes": ["A learned potential took the relaxation's first steps, and DFT finished it. No distortion of lower symmetry was looked for, except any that an order of spins or orbitals brings, so the crystal may be unstable against one.", "The values with spin–orbit coupling rest on a further run, with no atom moved and the spins started along c. All the others leave it out. With Pa to Cm we haven't tested the coupling's effect on the formation energy against measurement, and it can differ much between functionals and between programs.", "The hull is built from a list of measured and predicted phases of these elements, in the same method. Most of those were relaxed by a learned potential and then loosely by DFT, which in a few left the potential's cell as it was.", "In our tests the cohesive energies of Th to Cm missed by up to 1 eV per atom.", "The density takes Pu's mass number as 244.", "The states at the Fermi level are averaged over about 0.1 eV.", "A label such as N1 counts that element's sites, in the structure's order.", "Our list of phases has no other structure of this formula, so none was compared.", "A partly filled 5f shell has several states in r²SCAN, and a calculation can end in one that is up to 0.1 eV per atom above the lowest, with another gap and another ranking of the magnetic orders. In our tests, r²SCAN's volumes for metals with moments on uranium, plutonium or americium ran from 6% too small to 15% too large. In our tests against measurement, r²SCAN bound U₂N₃ too strongly, by 0.12 to 0.15 eV per atom, though it had UN's formation energy right.", "The moments on uranium and plutonium are the spins alone, without the orbital moment, which opposes the spin and is usually as large or larger. The real moments on uranium and plutonium, and their order, may be quite different, and in many such metals they vanish. With five 5f electrons plutonium's real moment is about 1 μB at most, and with six it is zero, so a larger spin here doesn't mean a larger real moment.", "Uranium and plutonium have no stable isotopes, so this crystal is radioactive.", "r²SCAN can give a metal moments that are too large, or that the real one lacks, and can choose the wrong order."], "caution": "Some of these results are doubtful; see the notes after them.", "values": {"formation_energy_eV_per_atom": -1.542, "energy_above_hull_meV_per_atom": 10, "cohesive_energy_eV_per_atom": 6.3, "band_gap_eV": 0.0, "states_at_fermi_level_per_eV_per_atom": 0.63, "unenhanced_sommerfeld_coefficient_mJ_per_K2_per_mol_of_atoms": 1.49, "density_g_per_cm3": 14.19, "volume_Å3_per_atom": 14.87, "magnetic_order": "antiferromagnetic", "kind_of_order_is_decided_in_this_method": true, "net_moment_μB_per_formula_unit": 0.0, "formation_energy_with_spin_orbit_eV_per_atom": -1.588, "band_gap_with_spin_orbit_eV": 0.0, "states_at_fermi_level_with_spin_orbit_per_eV_per_atom": 0.88, "dimensions_of_bonding": 3, "is_polar": false, "nearest_neighbours_Å": {"U–N": 2.4, "Pu–N": 2.46}, "neighbours": {"U": "6 N (2 at 2.40, 2 at 2.45 and 2 at 2.47 Å), 7 U (2 at 3.44, 4 at 3.48 and 1 at 3.50 Å) and 5 Pu (4 at 3.48 and 1 at 3.52 Å) [UN₆ octahedron]", "Pu": "6 N (2 at 2.46 and 4 at 2.52 Å), 2 Pu at 3.44 Å and 10 U (8 at 3.48 and 2 at 3.52 Å) [PuN₆ octahedron, angles 86 to 94°]", "N1": "4 U at 2.45 Å and 2 Pu at 2.46 Å", "N2": "4 U (2 at 2.40 and 2 at 2.47 Å) and 2 Pu at 2.52 Å"}, "lowest_mixture_of_other_formulas": [{"formula": "UPuN2", "space_group": "R-3m", "share_of_atoms": 0.667, "formation_energy_eV_per_atom": -1.571, "structure_is_from": "the Materials Project"}, {"formula": "UN", "space_group": "R-3m", "share_of_atoms": 0.333, "formation_energy_eV_per_atom": -1.516, "structure_is_from": "the Materials Project"}], "energy_above_that_mixture_meV_per_atom": 10}, "structure": {"cell": {"a": 3.437, "b": 4.928, "c": 10.534}, "sites": [["U", "4i", 0, 0, 0.3338], ["Pu", "2a", 0, 0, 0], ["N", "2d", 0.5, 0, 0.5], ["N", "4j", 0.5, 0, 0.1744]], "relaxed_in": "r²SCAN", "before_relaxation": {"source": "a calculated one from the Alexandria database", "space_group": "Immm", "cell": {"a": 3.447, "b": 4.898, "c": 10.268}, "sites": [["U", "4i", 0, 0, 0.3354], ["Pu", "2a", 0, 0, 0], ["N", "2d", 0.5, 0, 0.5], ["N", "4j", 0.5, 0, 0.1738]]}}, "notes_on_the_results": {"notes": ["Through its 6 N, U shares edges with 7 U and 5 Pu, and corners with 4 U (U–N–U 176 to 180°) and 2 Pu. Through its 6 N, Pu shares edges with 10 U and 2 Pu, and corners with 4 U and 2 Pu (Pu–N–Pu 180°).", "The formation energy is relative to α-U, distorted δ-Pu (not its usual form, antiferromagnetic in r²SCAN, unlike the real metal) and N₂ molecules.", "The relaxed crystal is itself among the listed phases, one from Alexandria.", "In its magnetic order, a distortion strains the crystal by up to 1.5% and shifts atoms by up to 0.02 Å, which is averaged out in the structure that is given.", "DFT can miss strong correlation in the 5f bands of uranium and plutonium, so the real states at the Fermi level may be quite different.", "Spin–orbit coupling's change in the states at the Fermi level is so large that it may come from a sharp peak in the density of states, and is then unreliable."]}, "run_times": {"relaxation_and_ground_state": ["The learned potential PET-OMat, first guess at the structure, which DFT may not use (6 atoms): 10 s on 4 vCPUs (AMD EPYC).", "r²SCAN single point, 11 runs (spin-polarised): from 37 s (6 atoms, 120 k-points) to 2.9 min (6 atoms, 960 k-points) on 4 vCPUs (Intel Xeon), summing to 14 min.", "r²SCAN single point, 15 runs (spin-polarised): from 29 s (12 atoms, 240 k-points, light settings) to 13 min (24 atoms, 96 k-points, light settings) on 16 vCPUs, summing to 42 min.", "r²SCAN relaxation, 4 runs (spin-polarised): from 82 s (6 atoms, 480 k-points, 11 steps) to 5.1 min (12 atoms, 225 k-points, 8 steps) on 16 vCPUs, summing to 15 min.", "r²SCAN single point with band energies (12 atoms, 525 k-points, bands at 346 k-points, spin-polarised): 80 s on 16 vCPUs (AMD EPYC).", "r²SCAN single point with density of states (12 atoms, 108 k-points, 864-point k-mesh for the density of states, spin-polarised): 32 s on 16 vCPUs (AMD EPYC).", "r²SCAN+SOC single point with density of states (12 atoms, 108 k-points, 864-point k-mesh for the density of states): 4.6 min on 16 vCPUs (AMD EPYC).", "Together these used 18 vCPU-hours."]}}